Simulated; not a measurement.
{"formula": "Y2SeS", "space_group": "R-3m", "property": "Bader charges", "method": {"name": "r²SCAN, with Bader's analysis of the density", "program": "our DFT code", "known_error": "In our tests on over 100 crystals, our DFT code's and VASP's mean charges of an element differed by 0.01 e in the median, and by about 0.3 e at most, in perchlorates, where our DFT code's match a calculation with all the electrons."}, "notes": ["A Bader charge is not an oxidation state: in a salt it's usually smaller, and in an alloy it also counts how the atoms share the space.", "Our own script averages the atoms' charges, and gives any maximum of the density on a bond between two like atoms of a non-metal or metalloid to those atoms.", "Electrons between the atoms, as in an electride, count as an atom's unless the density has a maximum there."], "caution": "The crystal's structure or ground state is in some doubt; see the notes after the results.", "structure": {"cell": {"a": 3.979, "c": 19.748}, "sites": [["Y", "6c", 0, 0, 0.2408], ["Se", "3a", 0, 0, 0], ["S", "3b", 0, 0, 0.5]], "relaxed_in": "r²SCAN", "starting_structure": "a calculated one from the Alexandria database"}, "values": {"mean_charges_e": {"Y": 1.7, "Se": -1.55, "S": -1.85}, "mean_basin_volumes_Å3": {"Y": 15.8, "Se": 31.7, "S": 27.0}}, "ground_state": {"method": "r²SCAN", "program": "our DFT code", "energy_above_hull_meV_per_atom": 0, "magnetic_order": "none"}, "notes_on_the_results": {"notes": ["The remaining notes are on the crystal's structure and ground state.", "Learned potentials relaxed some other structures of this formula and put them higher, and DFT didn't calculate them, so one may still be lower."]}, "run_times": {"this_property": ["Our DFT code, r²SCAN single point with Bader charges (4 atoms, 2,704 k-points): 20 s on 4 vCPUs (AMD EPYC)."]}}